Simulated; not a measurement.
{"formula": "AgSeF6", "space_group": "Fm-3m", "property": "relaxed structure and formation energy", "method": {"name": "r²SCAN", "program": "dft", "known_error": "On oxides and halides in our tests, it missed measured formation enthalpies by 0.07 eV per atom and volumes by 1% on average. Its competing phases and elements may have used any of our builds. Put on one zero, their energies agreed within 0.13 meV per atom in nine of ten, but about one magnetic run in fifty ended in another state."}, "notes": ["The hull is built from a list of measured and predicted phases of these elements, in the same method. Most of those were relaxed by a learned potential and then loosely by DFT, which in a few left the potential's cell as it was.", "In our tests the cohesive energies of 22 transition metals missed by 0.4 eV per atom on average, and a compound carries its elements' errors in proportion.", "The states at the Fermi level are averaged over about 0.1 eV.", "The formation energy is relative to fcc Ag, trigonal Se and F₂ molecules."], "caution": "Some of these results are doubtful; see the notes after them.", "values": {"formation_energy_eV_per_atom": -1.552, "energy_above_hull_meV_per_atom": 74, "cohesive_energy_eV_per_atom": 2.89, "band_gap_eV": 0.0, "states_at_fermi_level_per_eV_per_atom": 0.16, "unenhanced_sommerfeld_coefficient_mJ_per_K2_per_mol_of_atoms": 0.37, "density_g_per_cm3": 3.51, "volume_Å3_per_atom": 17.81, "magnetic_order": "none", "dimensions_of_bonding": 3, "is_polar": false, "nearest_neighbours_Å": {"Se–F": 1.86, "Ag–F": 2.28}, "neighbours": {"Ag": "6 F at 2.28 Å [AgF₆ octahedron]", "Se": "6 F at 1.86 Å [SeF₆ octahedron]", "F": "1 Se at 1.86 Å and 1 Ag at 2.28 Å (Se–F–Ag 180°)"}, "lowest_mixture_of_other_formulas": [{"formula": "AgSeF5", "space_group": "Pnma", "share_of_atoms": 0.5, "formation_energy_eV_per_atom": -1.623, "structure_is_by_analogy": true}, {"formula": "SeF6", "space_group": "R-3", "share_of_atoms": 0.375, "formation_energy_eV_per_atom": -1.76, "structure_is_by_analogy": true}, {"formula": "Ag3F4", "space_group": "I-42d", "share_of_atoms": 0.125, "formation_energy_eV_per_atom": -1.241, "structure_is_by_analogy": true}], "energy_above_that_mixture_meV_per_atom": 74}, "structure": {"cell": {"a": 8.29}, "sites": [["Ag", "4a", 0, 0, 0], ["Se", "4b", 0.5, 0.5, 0.5], ["F", "24e", 0.2751, 0, 0]], "relaxed_in": "r²SCAN", "before_relaxation": {"source": "a calculated one from the Open Quantum Materials Database", "space_group": "P-1", "cell": {"a": 4.912, "b": 4.96, "c": 5.475, "alpha": 65.29, "beta": 64.32, "gamma": 60.4}, "sites": [["Ag", "1a", 0, 0, 0], ["Se", "1h", 0.5, 0.5, 0.5], ["F", "2i", 0.0971, 0.4657, 0.7317], ["F", "2i", 0.2892, 0.8957, 0.2738], ["F", "2i", 0.4688, 0.7143, 0.7301]]}}, "notes_on_the_results": {"notes": ["DFT reaches this structure both by itself and after a learned potential has taken the relaxation's first steps. No distortion of lower symmetry was looked for, except any that an order of spins or orbitals brings, so the crystal may be unstable against one.", "The crystal's relaxation began in space group P-1 with 8 atoms in the primitive cell, and ended within 0.03 Å of the higher symmetry of space group Fm-3m.", "Through its 6 F, Ag shares corners with 6 Se. Through its 6 F, Se shares corners with 6 Ag.", "Another structure of this formula, one from Alexandria in space group P312, lies 12 meV per atom above the crystal.", "No lower state came from starting with parallel or opposed spins.", "In our runs, under 1% of the halogen-rich crystals that began from a measured structure were metals without moments. So the real crystal may distort, split its valences or take moments, and have a gap, though HSE06 seldom opened one in such a metal's own structure."]}, "run_times": {"relaxation_and_ground_state": ["The learned potential PET-MAD, first guess at the structure, which DFT may not use (8 atoms): 13 s on 4 vCPUs (AMD EPYC).", "r²SCAN single point, 6 runs (8 atoms): from 7 s (6×6×6 k-mesh, light settings) to 16 s (4×4×4 k-mesh, spin-polarised) on 4 vCPUs (AMD EPYC), summing to 69 s.", "r²SCAN single point, 2 runs (16 atoms, 108 k-points, spin-polarised, light settings): 11 to 13 s each on 16 vCPUs (AMD EPYC).", "r²SCAN relaxation, 4 runs (8 atoms): from 7 s (5×5×5 k-mesh, 2 steps) to 22 s (7×7×7 k-mesh, 8 steps) on 16 vCPUs (AMD EPYC), summing to 62 s.", "r²SCAN single point with band energies (8 atoms, 7×7×7 k-mesh, bands at 246 k-points): 7 s on 16 vCPUs (AMD EPYC).", "Together these used 30 vCPU-minutes."]}}